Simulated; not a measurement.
{"formula": "Zr2TiPd4As4", "space_group": "Pm", "property": "surface energy and work function", "of": {"face": "(1 0 -1)", "terminations": ["As, with Pd at 0.48 Å beneath it as cut", "Pd, with Pd at 0.77 Å, As at 1.00 Å, Pd at 1.42 Å and Ti at 1.78 Å beneath it as cut"]}, "method": {"name": "r²SCAN on a slab", "program": "dft", "known_error": "In our r²SCAN tests, work functions were 0.2 eV too low on average and up to 0.7 (37 faces of 16 crystals), and five elements' mean surface energies within 21% of measurement; compounds' are untested."}, "notes": ["The surface stress is rough: in our test on one face of a metal, it went from 0.8 to 1.9 N/m with the mesh and the thickness.", "The slab's two sides differ, so its energy and stress are their means, and any pair of numbers is in the order of the terminations.", "The slab is bare and stoichiometric. A learned potential (PET-OMat) chose its cut and starting positions, from which r²SCAN relaxed it, with its middle held. A reconstruction may have been missed, and no other thickness was tried."], "structure": {"cell": {"a": 6.513, "b": 3.885, "c": 7.672, "beta": 90.69}, "sites": [["Zr", "1a", 0, 0, 0], ["Zr", "1b", 0.0837, 0.5, 0.3805], ["Ti", "1a", 0.5043, 0, 0.8716], ["Pd", "1a", 0.3985, 0, 0.2584], ["Pd", "1a", 0.9065, 0, 0.6294], ["Pd", "1b", 0.1805, 0.5, 0.7498], ["Pd", "1b", 0.6886, 0.5, 0.1276], ["As", "1a", 0.3263, 0, 0.5758], ["As", "1a", 0.794, 0, 0.3164], ["As", "1b", 0.296, 0.5, 0.0606], ["As", "1b", 0.7615, 0.5, 0.8051]], "relaxed_in": "r²SCAN", "starting_structure": "a calculated one from the Open Quantum Materials Database", "slab": {"atoms": 33, "thickness_A": 15.0, "surface_cell": {"a": 3.88, "b": 10.0, "gamma": 90.0}}}, "values": {"mean_surface_energy_J_per_m2": 1.22, "work_function_eV": [4.74, 4.28], "mean_tensile_surface_stress_averaged_over_directions_N_per_m": 0.8, "outer_atoms_move_out_from_slab_middle_A": [{"As": -0.07}, {"Pd": -0.29}]}, "ground_state": {"method": "r²SCAN", "program": "dft", "energy_above_hull_meV_per_atom": 0, "magnetic_order": "none"}, "notes_on_the_results": {"notes": ["The cut breaks 15.4 Pd–As (2.49 to 2.77 Å), 7.7 Zr–Pd (2.90 to 2.98 Å), 5.1 Pd–Pd (2.90 Å), 5.1 Ti–As (2.79 Å), 5.1 Ti–Pd (3.05 to 3.23 Å) and 2.6 Zr–Ti (3.44 Å) bonds per nm², for the two new faces together.", "Another cut of this face gives 1.21 J/m², as the mean of its two sides."]}, "run_times": {"this_property": ["The learned potential PET-OMat, first guess at the structure, which DFT may not use (11 atoms): 10 s on 4 vCPUs (AMD EPYC).", "The learned potential PET-OMat, screening and relaxations of candidate slabs, 3 runs (at most 112 atoms): from 50 s (1 face) to 5.2 min (14 faces) on 16 vCPUs, summing to 7.5 min.", "r²SCAN relaxation in a fixed cell, 6 runs (cell with vacuum): from 37 s (22 atoms, 60 k-points, 6 steps) to 8.7 min (66 atoms, 20 k-points, 11 steps) on 16 vCPUs, summing to 19 min.", "r²SCAN single point, 12 runs: from 31 s (22 atoms, 112 k-points, cell with vacuum) to 6.8 min (66 atoms, 42 k-points, cell with vacuum) on 16 vCPUs, summing to 20 min.", "Together these used 12 vCPU-hours.", "These runs were for 6 cuts of its faces together."]}}